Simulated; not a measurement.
{"formula": "Y3Mg2Ru", "space_group": "Cmmm", "property": "plasma frequency and Fermi velocity", "method": {"name": "r²SCAN", "program": "The DFT code and BoltzTraP2 26.3.1", "known_error": "In our tests on 28 metals, its plasma frequencies missed the measured ones by 13% in the median and were mostly too high, most of all in the magnets Fe and FeSn, at 1.7 and 2.6 times the measured."}, "notes": ["BoltzTraP2 interpolated the bands from 2236 irreducible k-points. The sums over the Fermi surface are at 300 K, without spin–orbit coupling. The plasma frequency is Drude's, unscreened. All electrons are taken to have one mean free path λ, which isn't calculated. Correlations that make electrons heavier are left out."], "structure": {"cell": {"a": 5.02, "b": 14.927, "c": 7.964}, "sites": [["Y", "4k", 0, 0, 0.2807], ["Y", "8n", 0, 0.3252, 0.2909], ["Mg", "2b", 0.5, 0, 0], ["Mg", "2c", 0.5, 0, 0.5], ["Mg", "4i", 0, 0.1663, 0], ["Ru", "4j", 0, 0.161, 0.5]], "relaxed_in": "r²SCAN", "starting_structure": "a calculated one from the Alexandria database"}, "values": {"plasma_frequency_eV": 2.57, "rms_fermi_velocity_1e5_m_per_s": 3.65, "resistivity_times_mean_free_path_1e-16_ohm_m2": 29.5, "lowest_plasma_frequency_eV": 2.35, "highest_plasma_frequency_eV": 2.79, "resistivity_times_mean_free_path_along_best_axis_1e-16_ohm_m2": 24.3, "resistivity_times_mean_free_path_along_worst_axis_1e-16_ohm_m2": 36.6}, "ground_state": {"method": "r²SCAN", "program": "dft", "energy_above_hull_meV_per_atom": 11, "magnetic_order": "none"}, "notes_on_the_results": {"notes": ["The plasma frequency is 2.79 eV along c, 2.55 along a and 2.35 along b, with a root mean square of 2.57. On their own k-mesh, these sums have 0.47 states per eV and atom at the Fermi level.", "The resistivity times λ is 24.3 × 10⁻¹⁶ Ω m² along c, 30.1 along a and 36.6 along b, with a harmonic mean of 29.5."]}, "run_times": {"this_property": ["r²SCAN single point with band energies, 10 runs (12 atoms, 144 k-points): from 9 s (bands at 56 k-points) to 52 s (bands at 1,118 k-points) on 16 vCPUs (AMD EPYC), summing to 4.7 min.", "BoltzTraP2, band interpolation and Boltzmann transport, 5 runs (12 atoms, 8 bands): from 2 s (56 irreducible k-points) to 34 s (2,236 irreducible k-points) on 4 vCPUs (AMD EPYC), summing to 47 s.", "Together these used 78 vCPU-minutes."]}}